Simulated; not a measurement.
{"formula": "Y3Ni2Ga9", "space_group": "Immm", "property": "Bader charges", "method": {"name": "r²SCAN, with Bader's analysis of the density", "program": "our DFT code", "known_error": "In our tests on over 100 crystals, our DFT code's and VASP's mean charges of an element differed by 0.01 e in the median, and by about 0.3 e at most, in perchlorates, where our DFT code's match a calculation with all the electrons."}, "notes": ["Sites are numbered by element in the order of the structure's list, and are given only where an element's atoms differ by 0.05 e or more.", "A Bader charge is not an oxidation state: in a salt it's usually smaller, and in an alloy it also counts how the atoms share the space.", "Our own script averages the atoms' charges, and gives any maximum of the density on a bond between two like atoms of a non-metal or metalloid to those atoms.", "Electrons between the atoms, as in an electride, count as an atom's unless the density has a maximum there."], "values": {"mean_charges_e": {"Y": 1.6, "Ni": -0.59, "Ga": -0.4}, "charges_of_unlike_sites_e": {"Ga1": -0.44, "Ga2": -0.29, "Ga3": -0.51}, "mean_basin_volumes_Å3": {"Y": 15.7, "Ni": 15.4, "Ga": 18.4}}, "structure": {"cell": {"a": 4.128, "b": 9.762, "c": 12.067}, "sites": [["Y", "2a", 0, 0, 0], ["Y", "4i", 0, 0, 0.3194], ["Ni", "4h", 0, 0.2222, 0.5], ["Ga", "2d", 0.5, 0, 0.5], ["Ga", "8l", 0, 0.2799, 0.1237], ["Ga", "8l", 0, 0.3691, 0.3381]], "relaxed_in": "r²SCAN", "starting_structure": "a calculated one from the Alexandria database"}, "ground_state": {"method": "r²SCAN", "program": "our DFT code", "energy_above_hull_meV_per_atom": 30, "magnetic_order": "none"}, "run_times": {"this_property": ["Our DFT code, r²SCAN single point with Bader charges (14 atoms, 375 k-points): 17 s on 16 vCPUs (AMD EPYC)."]}}